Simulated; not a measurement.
{"formula": "BaAg2Hg2O4", "space_group": "P4/nbm", "property": "phonon spectrum", "method": {"name": "harmonic phonons by finite displacements in r²SCAN", "program": "The DFT code for the forces and phonopy 4.13 for the interpolation, with our own scripts for the force constants and sums", "known_error": "In our tests of r²SCAN on insulators without moments, the highest optical frequency at Γ, without any longitudinal shift, was typically 1.3% from the measured one (91 crystals) and the entropy at 298 K 1.2% (62), with nine in ten within about 6 and 4%, but one soft polar mode was 30% too low."}, "notes": ["The force constants are from frozen waves at 6 distinct wavevectors, on a superlattice that is at least 13 Å across.", "The LO–TO splitting is from Born charges and ε∞ found by perturbation theory with r²SCAN.", "The optical frequencies at Γ are without the shift of the longitudinal modes.", "The sums over the modes are given whether or not the crystal survives to each temperature, and leave out anharmonicity and thermal expansion.", "An instability between the calculated wavevectors could be missed, as could a weak one to a uniform strain.", "The Debye temperature is that of a Debye spectrum with the same mean frequency, and can lie far from the usual one, which rests on the sound waves.", "The dispersion's lines are in the reciprocal axes of the conventional cell, and run from Γ up to the wave that doubles the primitive cell. A point with * is interpolated, which is least sure for the lowest branches, and can make a real mode imaginary. At ζ = 0 the longitudinal modes have their shift for that direction.", "The values leave out spin–orbit coupling.", "The remaining notes are on the crystal's structure and ground state.", "r²SCAN puts Cu's and Ag's filled d levels too high, so such a compound's gap is typically 0.8 to 1.5 eV too narrow, and can close."], "values": {"has_imaginary_modes": false, "highest_frequency_cm-1": 615, "optical_frequencies_at_gamma_cm-1": [43, 45, 48, 48, 53, 53, 57, 57, 57, 62, 62, 65, 74, 78, 83, 83, 87, 88, 90, 92, 92, 113, 113, 113, 113, 122, 123, 128, 174, 181, 224, 224, 240, 240, 274, 398, 398, 414, 441, 441, 451, 453, 453, 504, 515, 548, 565, 570, 570, 575, 575], "highest_longitudinal_frequency_at_gamma_cm-1": 615, "frequencies_at_zone_boundary_cm-1": {"Z": [28, 28, 31, 34, 34, 40, 44, 48, 48, 60, 60, 69, 72, 75, 80, 80, 81, 84, 84, 86, 92, 96, 96, 100, 101, 101, 124, 124, 125, 131, 137, 171, 208, 214, 214, 249, 249, 254, 374, 374, 384, 437, 460, 460, 477, 501, 506, 528, 555, 558, 569, 569, 575, 575], "X": [32, 32, 36, 36, 44, 44, 52, 52, 54, 54, 60, 60, 63, 63, 77, 77, 79, 79, 88, 88, 89, 89, 100, 100, 107, 107, 116, 116, 118, 118, 174, 174, 178, 178, 233, 233, 272, 272, 402, 402, 422, 422, 448, 448, 451, 451, 524, 524, 527, 527, 581, 581, 604, 604], "R": [37, 37, 40, 40, 45, 45, 50, 50, 59, 59, 64, 64, 69, 69, 75, 75, 85, 85, 92, 92, 93, 93, 97, 97, 100, 100, 122, 122, 123, 123, 169, 169, 198, 198, 240, 240, 252, 252, 376, 376, 396, 396, 468, 468, 480, 480, 522, 522, 530, 530, 588, 588, 591, 591], "M": [38, 38, 43, 43, 45, 45, 47, 47, 48, 48, 57, 57, 65, 65, 72, 72, 80, 80, 83, 83, 89, 89, 94, 94, 110, 110, 115, 115, 122, 122, 166, 166, 192, 192, 213, 213, 279, 279, 410, 410, 418, 418, 438, 438, 457, 457, 528, 528, 552, 552, 575, 575, 575, 575], "A": [39, 39, 42, 42, 44, 44, 54, 54, 55, 55, 65, 65, 68, 68, 70, 70, 78, 78, 91, 91, 93, 93, 95, 95, 106, 106, 119, 119, 127, 127, 154, 154, 203, 203, 242, 242, 254, 254, 369, 369, 397, 397, 473, 473, 476, 476, 534, 534, 545, 545, 569, 569, 579, 579]}, "dispersion_cm-1": {"(ζ, 0, 0)": {"ζ = 0": [0, 0, 0, 43, 45, 47, 48, 53, 53, 57, 57, 58, 62, 62, 65, 74, 78, 83, 87, 87, 88, 90, 92, 94, 113, 113, 113, 119, 122, 123, 128, 174, 181, 224, 224, 240, 267, 274, 398, 398, 414, 441, 441, 451, 453, 453, 504, 515, 548, 565, 570, 570, 575, 615], "ζ = 1/4*": [16, 21, 35, 43, 43, 45, 48, 51, 53, 57, 58, 58, 59, 67, 72, 75, 78, 81, 85, 86, 87, 89, 97, 100, 107, 112, 115, 116, 121, 124, 139, 175, 180, 209, 227, 238, 269, 275, 398, 405, 409, 436, 444, 451, 451, 452, 509, 518, 539, 545, 575, 580, 589, 613], "ζ = 1/2": [32, 32, 36, 36, 44, 44, 52, 52, 54, 54, 60, 60, 63, 63, 77, 77, 79, 79, 88, 88, 89, 89, 100, 100, 107, 107, 116, 116, 118, 118, 174, 174, 178, 178, 233, 233, 272, 272, 402, 402, 422, 422, 448, 448, 451, 451, 524, 524, 527, 527, 581, 581, 604, 604]}, "(ζ, ζ, 0)": {"ζ = 0": [0, 0, 0, 43, 45, 47, 48, 53, 53, 57, 57, 58, 62, 62, 65, 74, 78, 83, 87, 87, 88, 90, 92, 94, 113, 113, 113, 119, 122, 123, 128, 174, 181, 224, 224, 240, 267, 274, 398, 398, 414, 441, 441, 451, 453, 453, 504, 515, 548, 565, 570, 570, 575, 615], "ζ = 1/4*": [23, 25, 40, 44, 45, 47, 47, 49, 52, 57, 57, 59, 63, 67, 67, 71, 79, 80, 84, 86, 89, 92, 93, 103, 108, 108, 114, 116, 119, 124, 147, 177, 178, 205, 219, 232, 272, 276, 404, 405, 407, 435, 439, 447, 453, 454, 515, 521, 544, 545, 573, 576, 589, 605], "ζ = 1/2": [38, 38, 43, 43, 45, 45, 47, 47, 48, 48, 57, 57, 65, 65, 72, 72, 80, 80, 83, 83, 89, 89, 94, 94, 110, 110, 115, 115, 122, 122, 166, 166, 192, 192, 213, 213, 279, 279, 410, 410, 418, 418, 438, 438, 457, 457, 528, 528, 552, 552, 575, 575, 575, 575]}, "(0, 0, ζ)": {"ζ = 0": [0, 0, 0, 43, 45, 47, 47, 53, 53, 57, 57, 57, 62, 62, 65, 74, 78, 83, 83, 87, 88, 92, 92, 94, 113, 113, 113, 113, 122, 123, 145, 174, 181, 224, 224, 240, 240, 274, 398, 398, 414, 441, 441, 453, 453, 484, 504, 532, 548, 565, 570, 570, 575, 575], "ζ = 1/4*": [15, 15, 37, 42, 43, 45, 45, 49, 49, 49, 59, 59, 70, 70, 74, 75, 80, 85, 86, 86, 90, 92, 92, 96, 106, 106, 120, 120, 124, 129, 139, 176, 189, 219, 219, 245, 245, 266, 384, 384, 397, 444, 452, 452, 468, 494, 505, 530, 550, 562, 570, 570, 575, 575], "ζ = 1/2": [28, 28, 31, 34, 34, 40, 44, 48, 48, 60, 60, 69, 72, 75, 80, 80, 81, 84, 84, 86, 92, 96, 96, 100, 101, 101, 124, 124, 125, 131, 137, 171, 208, 214, 214, 249, 249, 254, 374, 374, 384, 437, 460, 460, 477, 501, 506, 528, 555, 558, 569, 569, 575, 575]}}, "density_of_states": {"bin_width_cm-1": 40, "percent_of_modes": [5, 25, 20, 6, 5, 5, 4, 0, 0, 4, 3, 7, 2, 6, 7, 1]}, "mean_frequency_cm-1": 220, "mean_frequency_by_element_cm-1": {"Ag": 100, "Ba": 87, "Hg": 94, "O": 375}, "debye_temperature_of_the_mean_frequency_K": 422, "widest_gap_cm-1": 90, "branch_groups": [{"branches": 38, "range_cm-1": [0, 279], "kinetic_energy_percent": {"Hg": 30, "Ag": 30, "O": 24, "Ba": 16}}, {"branches": 16, "range_cm-1": [369, 615], "kinetic_energy_percent": {"O": 92}}], "zero_point_energy_meV_per_atom": 40.9, "vibrational_free_energy_meV_per_atom": {"50 K": 40, "100 K": 34, "200 K": 11, "298 K": -21, "600 K": -160, "1000 K": -402}, "vibrational_entropy_J_per_K_mol_atoms": {"50 K": 6.9, "100 K": 15.5, "200 K": 27.3, "298 K": 35.5, "600 K": 51.6, "1000 K": 64.1}, "isochoric_heat_capacity_J_per_K_mol_atoms": {"50 K": 9.8, "100 K": 14.6, "200 K": 19.4, "298 K": 21.8, "600 K": 24.0, "1000 K": 24.6}, "isochoric_specific_heat_at_298_K_J_per_g_K": 0.239, "mean_on_site_force_constant_N_per_m": {"Ag": 130, "Ba": 67, "Hg": 237, "O": 158}, "rms_displacement_along_one_axis_at_298_K_Å": {"Ag": 0.144, "Ba": 0.106, "Hg": 0.106, "O": 0.125}, "rms_displacement_along_one_axis_at_0_K_Å": {"Ag": 0.049, "Ba": 0.04, "Hg": 0.036, "O": 0.064}, "rms_displacement_by_axis_at_298_K_Å": {"Ag": {"c": 0.109, "perpendicular to c": 0.159}, "Ba": {"c": 0.113, "perpendicular to c": 0.102}, "Hg": {"c": 0.106, "perpendicular to c": 0.106}, "O": {"c": 0.116, "perpendicular to c": 0.129}}}, "structure": {"origin_choice": 2, "cell": {"a": 6.821, "c": 7.091}, "sites": [["Ag", "4e", 0, 0, 0], ["Ba", "2b", 0.25, 0.25, 0.5], ["Hg", "4h", 0.75, 0.25, 0.2795], ["O", "8m", 0.0419, 0.9581, 0.2887]], "relaxed_in": "r²SCAN", "starting_structure": "a measured one from the Crystallography Open Database"}, "ground_state": {"method": "r²SCAN", "program": "dft", "energy_above_hull_meV_per_atom": 0, "magnetic_order": "none"}, "notes_on_the_results": {"notes": ["The zone's boundary is listed only where a wave doubles the cell. The softest mode there has 64% of its kinetic energy on Hg and 26% on Ba, and moves the atoms mostly perpendicular to c."]}, "run_times": {"this_property": ["r²SCAN single point (18 atoms, 128 k-points): 30 s on 4 vCPUs (AMD EPYC).", "r²SCAN single point, 42 runs: from 22 s (18 atoms, 128 k-points) to 71 s (36 atoms, 64 k-points) on 16 vCPUs (AMD EPYC), summing to 32 min.", "r²SCAN DFPT permittivity and Born charges with their ground state (18 atoms, 48 k-points, further k-points of its own for the field's response): 34 s on 16 vCPUs (AMD EPYC).", "phonopy, phonon spectrum and thermal properties from given force constants (18 atoms): 3 s on 4 vCPUs (AMD EPYC).", "phonopy, phonon density of states from given force constants (18 atoms): 2 s on 4 vCPUs (AMD EPYC).", "phonopy, phonon dispersion from given force constants (18 atoms): 2 s on 4 vCPUs (AMD EPYC).", "Together these used 8.9 vCPU-hours."]}}